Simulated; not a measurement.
{"formula": "AuSn2Bi", "space_group": "Cmcm", "property": "plasma frequency and Fermi velocity", "method": {"name": "r²SCAN+rVV10", "program": "The DFT code and BoltzTraP2 26.3.1", "known_error": "In our tests on 28 metals, its plasma frequencies missed the measured ones by 13% in the median and were mostly too high, most of all in the magnets Fe and FeSn, at 1.7 and 2.6 times the measured."}, "notes": ["BoltzTraP2 interpolated the bands from 1395 irreducible k-points. The sums over the Fermi surface are at 300 K, without spin–orbit coupling. The plasma frequency is Drude's, unscreened. All electrons are taken to have one mean free path λ, which isn't calculated. Correlations that make electrons heavier are left out."], "values": {"plasma_frequency_eV": 5.63, "rms_fermi_velocity_1e5_m_per_s": 9.89, "resistivity_times_mean_free_path_1e-16_ohm_m2": 16.6, "lowest_plasma_frequency_eV": 2.69, "highest_plasma_frequency_eV": 7.62, "resistivity_times_mean_free_path_along_best_axis_1e-16_ohm_m2": 10.3, "resistivity_times_mean_free_path_along_worst_axis_1e-16_ohm_m2": 51.6}, "structure": {"cell": {"a": 3.344, "b": 28.496, "c": 4.622}, "sites": [["Au", "4c", 0, 0.1898, 0.25], ["Sn", "4c", 0, 0.2882, 0.25], ["Sn", "4c", 0, 0.6116, 0.25], ["Bi", "4c", 0, 0.4538, 0.25]], "relaxed_in": "r²SCAN+rVV10", "starting_structure": "a calculated one from the Alexandria database"}, "ground_state": {"method": "r²SCAN+rVV10", "program": "dft", "energy_above_hull_meV_per_atom": 74, "magnetic_order": "none"}, "notes_on_the_results": {"notes": ["The plasma frequency is 7.62 eV along a, 5.44 along c and 2.69 along b, with a root mean square of 5.63. On their own k-mesh, these sums have 0.34 states per eV and atom at the Fermi level.", "The resistivity times λ is 10.3 × 10⁻¹⁶ Ω m² along a, 15.4 along c and 51.6 along b, with a harmonic mean of 16.6."]}, "run_times": {"this_property": ["r²SCAN+rVV10 single point with band energies, 7 runs (8 atoms, 336 k-points): from 11 s (bands at 320 k-points) to 36 s (bands at 1,395 k-points) on 16 vCPUs (AMD EPYC), summing to 2.1 min.", "BoltzTraP2, band interpolation and Boltzmann transport, 4 runs (8 atoms, 7 bands): from 9 s (96 irreducible k-points) to 16 s (1,395 irreducible k-points) on 4 vCPUs (AMD EPYC), summing to 47 s.", "Together these used 37 vCPU-minutes."]}}